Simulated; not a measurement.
{"material": "amorphous SiO₂/largely crystalline HfO₂ with an oxide layer of 75% In and 25% Lu", "family": "dipole layers between amorphous silica and largely crystalline hafnia", "design": {"dopant": "In", "codopant": "Lu", "share": 25}, "added_cations_1e14_per_cm2": {"In": 5.44, "Lu": 1.81}, "method": "Learned potentials made this structure. NEP89 quenched the two films, and PET-MAD relaxed them, and then, with every mass set to 25 u, melted the middle of the stack at 5000 K, held it at 3200 K for 4.5 ps, cooled it to 1400 K in 9 ps and then to 100 K, and relaxed it. r²SCAN at 500 eV (PAW, Γ point, dipole correction) then relaxed it for up to 12 steps, towards 0.12 eV/Å. Atoms tagged 0 stayed where the potentials put them, and those tagged 2 moved as one body. The undoped stacks' and crystalline oxides' values were calculated beforehand in the DFT code, with the same PAW files. A threshold shift is the vacuum step of a blank, which is the same stack with a layer of HfO₂, less this stack's.", "check_against_measurements": "This method missed its check: for six elements, differences between mean shifts were 0.32 V off, where 0.25 was allowed and predicting no change gives 0.44. That supports a large change's direction, and not its size. The other quantities are unchecked. No measured shift was compared for In. No measured shift was compared for Lu.", "limits": "There is no silicon channel, gate metal or fixed charge, and the layer was put at the interface by hand. The potentials have no explicit long-range electrostatics. PET-MAD's energies favour large dipoles more than r²SCAN's do, so it probably exaggerates differences between layers. The slab's free faces can set its gap. The melt's height is fixed by an assumed volume for each oxide, which the added thickness mostly repeats.", "note": "This is one small glass. Its step scatters from glass to glass by 0.6 to 1.2 V, depending on the layer, so only the mean of many is a prediction. A state's shares are as the DFT code divides it among the atoms, and another division would give other shares.", "zero_of_the_shifts": "The blank only adds HfO₂ to HfO₂, which should shift nothing, yet its vacuum step lies 0.26 ± 0.05 V from that of the stack with no layer, for an unknown cause. So the zero of these shifts is unsure by about that much, and those from the blank were mostly more negative than the measured ones. This layer's mean shift is negative from the blank and positive from the stack with no layer, so the calculation doesn't show which way it moves a threshold.", "threshold_shift_of_all_cells_V": {"mean": -0.205, "standard_error": 0.072, "cells": 127, "mean_from_the_stack_with_no_layer": 0.057}, "r2SCAN": {"vacuum_step_hafnia_less_silica_eV": -0.369, "slab_gap_eV": 3.02, "highest_filled_state_shares": {"O": 0.95, "Si": 0.0, "Hf": 0.05, "Lu": 0.0, "In": 0.0}, "lowest_empty_state_shares": {"O": 0.56, "Si": 0.04, "Hf": 0.04, "Lu": 0.01, "In": 0.35}, "threshold_shift_V": -1.485, "largest_force_left_eV_per_angstrom": 0.429, "dopants": {"In": {"effective_coordination_number": 4.71, "oxygen_bond_angstrom": 2.122, "share_of_its_oxygens_on_Si": 0.58, "share_of_its_oxygens_on_Hf": 0.65}, "Lu": {"effective_coordination_number": 5.33, "oxygen_bond_angstrom": 2.255, "share_of_its_oxygens_on_Si": 0.4, "share_of_its_oxygens_on_Hf": 0.7}}, "Si_O_Si_bridges": 39, "oxygens_on_one_Si": 18, "O_O_bonds": 0}, "structure_from_the_learned_potentials": {"cell_angstrom": [10.5, 10.5, 29.0], "elements": "O O O O O O O O O O Si O O Si O Si O Si Si Si O O Si O Si Si O O O O O O O O O Si Si Si Si O O O O Si Si Si Si O O O O O O Si O Si Si Si O Si Si O O O Si O O O O O O O Hf O O Hf O O O Hf Hf O Hf O Hf Hf Hf Hf O Hf O O Hf O O O Hf Hf Hf O O O O O O O O O O O O Hf Hf O Hf Hf O O O Hf O O Hf O O O O O Hf O O O O O O Hf O O Hf O O O O Hf O O O O O O O Lu In O Lu O O O O In In In In In", "tags": "00000010100110011001011100111000000101111111001101010010101110101011111111121122221111221121212211222221111222121122121111112121212212212211222211111111111111111111", "positions_angstrom": [[5.554, 1.892, 6.212], [6.562, 4.452, 5.704], [10.26, 9.547, 7.65], [0.335, 1.472, 8.768], [4.855, 10.169, 7.577], [3.696, 0.195, 5.236], [0.261, 4.476, 10.163], [0.95, 10.071, 5.323], [1.449, 8.307, 12.204], [6.982, 8.707, 7.678], [5.445, 3.518, 6.506], [6.143, 8.094, 15.047], [4.623, 1.099, 11.366], [2.313, 3.588, 6.14], [0.058, 5.784, 7.915], [3.593, 7.028, 9.605], [0.443, 7.104, 10.155], [0.138, 5.9, 6.301], [1.889, 1.726, 8.372], [1.31, 8.394, 10.621], [4.656, 7.613, 8.482], [2.488, 5.91, 9.085], [0.186, 4.456, 16.41], [8.147, 3.992, 9.668], [2.177, 0.62, 5.696], [10.296, 10.442, 8.978], [7.278, 3.052, 15.057], [2.171, 10.195, 13.912], [9.369, 2.279, 11.13], [8.821, 9.131, 5.619], [3.919, 3.954, 6.048], [5.776, 3.847, 8.096], [0.394, 7.495, 5.951], [2.238, 0.575, 7.304], [6.264, 9.827, 5.436], [5.712, 10.405, 11.346], [7.304, 8.705, 6.064], [3.458, 2.197, 11.088], [0.846, 5.761, 9.315], [1.197, 9.446, 16.74], [8.862, 0.089, 9.719], [6.066, 5.429, 10.046], [2.799, 8.362, 10.01], [5.652, 6.704, 15.747], [7.601, 5.665, 6.146], [6.919, 4.729, 8.9], [8.739, 0.752, 11.218], [5.385, 9.401, 12.57], [7.612, 5.646, 7.769], [4.108, 6.432, 11.086], [9.173, 5.46, 5.7], [9.693, 0.109, 12.341], [2.057, 3.175, 7.687], [10.387, 9.056, 6.107], [0.753, 9.789, 10.099], [5.102, 0.3, 6.092], [5.034, 5.037, 11.242], [5.566, 8.991, 8.442], [8.782, 6.187, 14.276], [1.561, 8.685, 13.769], [9.345, 3.851, 10.751], [7.103, 7.134, 5.609], [5.812, 5.071, 12.623], [1.957, 2.213, 5.274], [4.654, 8.606, 17.672], [1.336, 4.87, 5.79], [5.755, 9.548, 9.953], [4.895, 7.069, 17.157], [4.171, 3.688, 10.996], [4.508, 6.2, 14.687], [2.854, 1.748, 9.646], [7.165, 0.631, 11.592], [7.985, 8.318, 18.591], [0.058, 8.54, 14.331], [2.442, 6.579, 17.684], [1.347, 7.207, 22.232], [1.971, 4.968, 13.897], [8.206, 7.053, 20.174], [8.347, 5.842, 23.708], [10.097, 4.542, 23.336], [4.85, 1.958, 22.235], [4.85, 5.839, 23.704], [9.956, 5.58, 19.62], [6.274, 3.692, 18.403], [1.288, 8.132, 18.321], [2.992, 0.287, 19.663], [6.595, 9.791, 23.334], [6.6, 4.546, 23.335], [8.412, 1.838, 20.097], [10.093, 0.746, 19.54], [6.596, 8.318, 21.942], [4.825, 1.416, 19.977], [1.346, 1.956, 22.236], [3.534, 8.918, 18.814], [1.346, 8.647, 23.757], [8.345, 0.589, 23.711], [8.918, 2.043, 15.966], [3.102, 5.907, 19.606], [10.095, 9.793, 23.335], [3.098, 3.068, 21.95], [10.098, 3.068, 21.948], [8.344, 8.648, 23.754], [4.851, 3.399, 23.761], [0.491, 5.968, 15.85], [1.178, 4.624, 19.534], [8.263, 0.351, 15.203], [2.881, 1.256, 17.915], [4.844, 0.589, 23.706], [10.097, 8.318, 21.945], [3.097, 8.32, 21.944], [1.374, 7.103, 20.123], [8.347, 7.206, 22.229], [5.715, 3.176, 16.374], [4.938, 6.693, 20.048], [4.846, 7.207, 22.23], [3.098, 4.542, 23.337], [1.175, 9.821, 19.491], [1.348, 5.838, 23.705], [8.548, 8.59, 16.609], [6.637, 1.914, 19.236], [1.44, 1.762, 20.078], [2.281, 2.218, 12.187], [2.722, 5.591, 15.616], [4.106, 4.23, 16.175], [8.348, 3.399, 23.761], [1.629, 3.824, 16.692], [10.094, 5.79, 21.749], [7.298, 6.45, 17.972], [8.347, 1.956, 22.236], [6.143, 9.223, 18.037], [1.347, 3.396, 23.764], [3.09, 0.541, 21.75], [6.988, 1.473, 17.317], [3.097, 5.791, 21.75], [10.093, 0.54, 21.751], [6.688, 5.467, 19.59], [4.847, 8.647, 23.758], [6.594, 0.541, 21.75], [9.988, 9.754, 15.733], [3.855, 4.204, 19.211], [1.344, 0.588, 23.709], [6.599, 5.791, 21.747], [6.6, 3.069, 21.947], [3.096, 9.794, 23.335], [9.563, 4.604, 17.557], [9.096, 4.588, 12.198], [2.63, 7.687, 14.433], [0.212, 1.127, 15.061], [9.938, 3.683, 15.166], [4.867, 1.462, 15.685], [9.965, 7.236, 18.259], [2.862, 0.514, 15.93], [0.041, 5.345, 13.624], [8.848, 9.767, 19.467], [6.316, 10.267, 15.934], [9.836, 1.281, 17.585], [6.683, 5.451, 15.755], [4.215, 9.477, 16.369], [8.354, 4.504, 19.978], [4.53, 7.842, 13.428], [8.718, 6.402, 16.352], [2.25, 3.133, 18.582], [0.822, 1.114, 13.01], [7.436, 4.708, 13.752]]}, "structure_after_r2SCAN": {"cell_angstrom": [10.5, 10.5, 29.0], "elements": "O O O O O O O O O O Si O O Si O Si O Si Si Si O O Si O Si Si O O O O O O O O O Si Si Si Si O O O O Si Si Si Si O O O O O O Si O Si Si Si O Si Si O O O Si O O O O O O O Hf O O Hf O O O Hf Hf O Hf O Hf Hf Hf Hf O Hf O O Hf O O O Hf Hf Hf O O O O O O O O O O O O Hf Hf O Hf Hf O O O Hf O O Hf O O O O O Hf O O O O O O Hf O O Hf O O O O Hf O O O O O O O Lu In O Lu O O O O In In In In In", "tags": "00000010100110011001011100111000000101111111001101010010101110101011111111121122221111221121212211222221111222121122121111112121212212212211222211111111111111111111", "positions_angstrom": [[5.554, 1.892, 6.212], [6.562, 4.452, 5.704], [10.26, 9.547, 7.65], [0.335, 1.472, 8.768], [4.855, 10.169, 7.577], [3.696, 0.195, 5.236], [0.298, 4.443, 10.107], [0.95, 10.071, 5.323], [1.393, 8.169, 12.186], [6.982, 8.707, 7.678], [5.445, 3.518, 6.506], [6.248, 8.294, 15.063], [4.673, 1.245, 11.249], [2.313, 3.588, 6.14], [0.058, 5.784, 7.915], [3.571, 7.031, 9.57], [0.413, 7.069, 10.133], [0.138, 5.9, 6.301], [1.889, 1.726, 8.372], [1.279, 8.356, 10.603], [4.656, 7.613, 8.482], [2.475, 5.923, 9.012], [0.098, 4.778, 16.148], [8.168, 3.919, 9.565], [2.177, 0.62, 5.696], [10.296, 10.442, 8.978], [7.253, 3.26, 14.855], [2.127, 10.304, 13.636], [9.432, 2.332, 11.148], [8.821, 9.131, 5.619], [3.919, 3.954, 6.048], [5.776, 3.847, 8.096], [0.394, 7.495, 5.951], [2.238, 0.575, 7.304], [6.264, 9.827, 5.436], [5.717, 10.524, 11.31], [7.304, 8.705, 6.064], [3.472, 2.287, 11.008], [0.865, 5.745, 9.292], [1.128, 9.771, 16.488], [8.844, 0.154, 9.66], [6.166, 5.427, 10.102], [2.749, 8.358, 9.958], [5.627, 6.888, 15.614], [7.601, 5.665, 6.146], [6.919, 4.729, 8.9], [8.729, 0.812, 11.156], [5.416, 9.715, 12.677], [7.612, 5.646, 7.769], [4.111, 6.422, 10.978], [9.173, 5.46, 5.7], [9.679, 0.136, 12.259], [2.057, 3.175, 7.687], [10.387, 9.056, 6.107], [0.702, 9.76, 10.12], [5.102, 0.3, 6.092], [4.984, 5.043, 11.172], [5.566, 8.991, 8.442], [8.651, 6.468, 14.015], [1.424, 8.821, 13.67], [9.349, 3.885, 10.668], [7.103, 7.134, 5.609], [5.635, 4.787, 12.589], [1.957, 2.213, 5.274], [4.55, 8.895, 17.325], [1.336, 4.87, 5.79], [5.736, 9.56, 9.97], [4.741, 7.319, 16.945], [4.093, 3.765, 10.725], [4.466, 6.594, 14.482], [2.808, 1.693, 9.656], [7.162, 0.774, 11.485], [7.855, 8.648, 18.331], [-0.099, 8.782, 14.166], [2.301, 6.857, 17.428], [1.232, 7.508, 21.95], [1.889, 5.307, 13.663], [8.061, 7.358, 19.878], [8.231, 6.142, 23.426], [9.982, 4.843, 23.055], [4.734, 2.259, 21.953], [4.734, 6.14, 23.422], [9.843, 5.859, 19.343], [6.158, 4.014, 18.16], [1.169, 8.429, 18.039], [2.882, 0.583, 19.383], [6.48, 10.092, 23.052], [6.484, 4.846, 23.053], [8.327, 2.144, 19.822], [9.994, 1.039, 19.28], [6.48, 8.619, 21.66], [4.697, 1.719, 19.701], [1.231, 2.257, 21.954], [3.406, 9.266, 18.415], [1.23, 8.948, 23.475], [8.23, 0.89, 23.429], [8.924, 2.387, 15.712], [2.991, 6.208, 19.332], [9.98, 10.094, 23.053], [2.982, 3.369, 21.668], [9.982, 3.369, 21.667], [8.228, 8.949, 23.472], [4.735, 3.699, 23.479], [0.367, 6.29, 15.605], [1.064, 4.916, 19.282], [8.244, 0.712, 14.937], [2.768, 1.544, 17.624], [4.728, 0.89, 23.425], [9.982, 8.619, 21.663], [2.982, 8.62, 21.663], [1.267, 7.415, 19.841], [8.231, 7.507, 21.948], [5.655, 3.5, 16.143], [4.821, 7.023, 19.772], [4.731, 7.508, 21.948], [2.983, 4.843, 23.055], [1.069, 10.117, 19.219], [1.232, 6.138, 23.423], [8.506, 8.994, 16.412], [6.529, 2.253, 19.024], [1.343, 2.062, 19.795], [2.362, 2.359, 12.174], [2.661, 5.884, 15.389], [4.035, 4.516, 15.938], [8.232, 3.7, 23.479], [1.537, 4.136, 16.425], [9.979, 6.09, 21.467], [7.171, 6.792, 17.625], [8.232, 2.257, 21.954], [6.004, 9.542, 17.738], [1.231, 3.697, 23.482], [2.974, 0.841, 21.468], [6.888, 1.761, 17.134], [2.982, 6.092, 21.468], [9.977, 0.841, 21.469], [6.569, 5.811, 19.301], [4.731, 8.948, 23.476], [6.479, 0.842, 21.468], [9.925, 10.1, 15.505], [3.742, 4.508, 18.952], [1.228, 0.889, 23.427], [6.483, 6.092, 21.465], [6.484, 3.37, 21.665], [2.98, 10.095, 23.053], [9.458, 4.866, 17.28], [9.039, 4.732, 12.027], [2.442, 7.958, 14.563], [0.267, 1.441, 14.814], [9.902, 3.996, 14.875], [4.791, 1.754, 15.463], [9.842, 7.524, 17.985], [2.75, 0.886, 15.633], [-0.046, 5.674, 13.373], [8.734, 10.075, 19.208], [6.315, 10.653, 15.72], [9.776, 1.536, 17.31], [6.558, 5.563, 15.558], [4.156, 9.705, 15.918], [8.216, 4.822, 19.688], [4.349, 8.57, 13.863], [8.674, 6.799, 16.072], [2.141, 3.434, 18.31], [0.772, 1.298, 12.753], [7.375, 4.922, 13.552]]}, "run_times": ["melt and quench of 2 cells with the learned potential PET-MAD, 64 runs (164 atoms): 2,206 to 5,253 s each on 4 vCPUs (AMD EPYC, Intel Xeon).", "r²SCAN relaxation, 128 runs (164 atoms): 121 to 874 s each on 16 vCPUs (AMD EPYC, Intel Xeon).", "HSE06 single point, 4 runs (164 atoms): 380 to 559 s each on 16 vCPUs (AMD EPYC)."]}